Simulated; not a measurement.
{"formula": "Ag2CuCdCl6", "space_group": "P1", "property": "Bader charges", "method": {"name": "r²SCAN+U (U = 3 eV on Cu), with Bader's analysis of the density", "program": "our DFT code", "known_error": "In our tests on over 100 crystals, our DFT code's and VASP's mean charges of an element differed by 0.01 e in the median, and by about 0.3 e at most, in perchlorates, where our DFT code's match a calculation with all the electrons."}, "notes": ["A Bader charge is not an oxidation state: in a salt it's usually smaller, and in an alloy it also counts how the atoms share the space.", "Our own script averages the atoms' charges, and gives any maximum of the density on a bond between two like atoms of a non-metal or metalloid to those atoms.", "The remaining notes are on the crystal's structure and ground state.", "In our tests on five chlorides and bromides, the gap in r²SCAN with a U was up to 1.5 eV too narrow.", "r²SCAN+U can choose the wrong magnetic order, or give one to a crystal that really has none.", "Where Cu is beyond divalent, the gap and the moments can be false: r²SCAN with a U gave both to LaCuO₃, whose films are paramagnetic metals (Wang et al., arXiv:2504.07369, 2025)."], "values": {"mean_charges_e": {"Ag": 0.64, "Cu": 1.01, "Cd": 1.23, "Cl": -0.59}, "mean_basin_volumes_Å3": {"Ag": 20.7, "Cu": 11.3, "Cd": 16.2, "Cl": 26.3}}, "structure": {"cell": {"a": 6.559, "b": 6.604, "c": 6.802, "alpha": 62.59, "beta": 90.09, "gamma": 63.69}, "sites": [["Ag", "1a", 0, 0, 0], ["Ag", "1a", 0.4824, 0.0213, 0.5029], ["Cu", "1a", 0.1996, 0.5793, 0.6312], ["Cd", "1a", 0.7012, 0.5773, 0.1369], ["Cl", "1a", 0.0935, 0.4689, 0.384], ["Cl", "1a", 0.3031, 0.7134, 0.8557], ["Cl", "1a", 0.421, 0.7239, 0.3879], ["Cl", "1a", 0.5909, 0.0555, 0.8753], ["Cl", "1a", 0.8134, 0.1008, 0.3472], ["Cl", "1a", 0.9662, 0.4552, 0.8551]], "relaxed_in": "r²SCAN+U (U = 3 eV on Cu)", "starting_structure": "a calculated one from the Alexandria database"}, "ground_state": {"method": "r²SCAN+U", "program": "our DFT code", "energy_above_hull_meV_per_atom": 44, "magnetic_order": "antiferromagnetic"}, "run_times": {"this_property": ["Our DFT code, r²SCAN+U single point with Bader charges (20 atoms, 90 k-points, spin-polarised): 2.5 min on 16 vCPUs (Intel Xeon)."]}}